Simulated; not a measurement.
{"formula": "YFeO3", "space_group": "Pnma", "property": "the gap and the moments in a hybrid functional", "method": {"name": "a hybrid functional, starting from the crystal as relaxed in r²SCAN+U (U = 2.5 eV on Fe)", "program": "dft", "settings": {"hybrid": "r2SCAN0"}, "run_in": "r²SCAN0", "as_run": ["The DFT code calculated the crystal as relaxed in r²SCAN+U, with no atom moved and in its magnetic order, in r²SCAN0, which has 25% exact exchange at every range, with the rest of exchange and correlation from r²SCAN."], "in_general": "Bands and any moments are made self-consistent in the hybrid from the ground state's magnetic order, with atoms held and without spin–orbit coupling. The less a crystal screens, the more exact exchange it needs. In our tests against 125 nonmagnetic solids' measured gaps, HSE06 was mostly nearer where PBE0 gave under 5 eV, which averaged 0.5 too wide. PBE0 was nearer above. Beyond 6.5 eV both fell short. The DFT code gives the levels and the moments, and our own scripts find the band edges among them."}, "notes": ["The DFT code calculated the crystal as relaxed in r²SCAN+U, with no atom moved and in its magnetic order, in r²SCAN0, which has 25% exact exchange at every range, with the rest of exchange and correlation from r²SCAN."], "values": {"band_gap_by_r²SCAN0_in_eV": 5.13}, "structure": {"cell": {"a": 5.601, "b": 7.629, "c": 5.285}, "sites": [["Y", "4c", 0.0687, 0.25, 0.4811], ["Fe", "4a", 0, 0, 0], ["O", "4c", 0.459, 0.25, 0.6127], ["O", "8d", 0.1958, 0.558, 0.6929]], "relaxed_in": "r²SCAN+U (U = 2.5 eV on Fe)", "starting_structure": "a measured one from the Crystallography Open Database"}, "notes_on_the_results": {"notes": ["Band gap (r²SCAN0): 5.13 eV, direct, at the zone-boundary point k = (0, 0.5, 0.5). r²SCAN+U's own gap is 2.69 eV, and direct. Here k is in the reciprocal axes of the conventional cell.", "Moments in r²SCAN0: Fe 4.08 (3.94 before) μB, with a net moment of 0.00 μB per formula unit."]}, "run_times": {"this_calculation": ["r²SCAN0 single point with band energies (20 atoms, 32 k-points, bands at 1 k-point, spin-polarised): 1.8 min on 16 vCPUs (AMD EPYC)."]}}